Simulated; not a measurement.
{"film": "amorphous In–Ga–Zn oxide (In:Ga:Zn = 4:2:3)", "defect": "an added H₂ molecule", "series": "H₂ molecules in amorphous In–Ga–Zn oxide (In:Ga:Zn = 4:2:3), from site to site", "method": "Plane-wave PAW DFT in our DFT code, at the one k-point (¼, ¼, ¼) and at the film's own fixed lattice. r²SCAN found the structures, with the middle of a smooth cutoff at 330 eV in the searches and then at 540 eV. HSE06, DD-PBE0 and HISS are single points at those structures, at 510 eV. DD-PBE0 has 1/ε∞ = 0.267 of exact exchange, by the film's calculated ε∞, and HISS is a double range-separated hybrid. An even number of electrons was relaxed without spin, and then tested for a lower magnetic state in r²SCAN, but in the hybrids only at saddles with a narrow gap. \"HSE06, relaxed\" is no single point, but has each structure converged again in HSE06. At each charge DFT relaxed starting structures about the site, and for a full shell that stayed there a learned potential proposed more. The lowest form at the site was taken, which needn't be the lowest in the cell. Where hops were searched, it then settled, step by step, into any lower minimum that it reaches with its electrons kept, either over less than 0.2 eV or, if that minimum is no hop away, by a way no higher than its lowest hop. Values are for the settled form unless they say otherwise. Only intact H₂ was searched, and a split pair may lie lower. Its turning is treated as a harmonic vibration, which is crude in a wide void. A formation energy has the Fermi level at the conduction edge, counts O from ½O₂ and H from ½H₂ at rest, and has Kumagai and Oba's correction for a charge's images. A level (q/q′) is the Fermi level at which those charges tie. Levels are counted from the same method's conduction edge in the perfect cell, with its atoms at rest, so a negative one is in the gap and a positive one in the band. That edge is at Γ, from a 2×2×2 mesh. Electrons that spread over more than a quarter of the atoms are the band's, and give no value. Atoms' shares and charges, lengths and harmonic wavenumbers are r²SCAN's. A free energy adds the ideal gas and three modes for each atom that comes or goes, and no other change in the film's vibrations or edges. To see whether the glass itself had relaxed, each full shell's form was undone, with any missing O put back in the best of up to 25 holes. A form one hop away wasn't, and may include such a gain. It's the end of one of the lowest few hops, and others may end lower. In, Ga and Zn count as bonded to O within 2.65, 2.35 and 2.5 Å, and to H within 2.45, 2.2 and 2.25. A bond to O is broken or made if it passes that by 0.15 Å on both sides. Coordinates are in Å from the O, the vacant site, the H or the middle of two H.", "film's_making": "The film is modelled by 6 cubic, periodic and stoichiometric cells of 168 atoms, with no surface and no hydrogen of their own. A learned potential cooled each from a melt, at 10 K/ps from 1,900 to 700 K, at no pressure. 2 more of this film's cells were dropped for beginning to crystallise. r²SCAN relaxed the cells to zero pressure, though a cube keeps a shear stress of about 1 GPa, and aged them: it put a vacancy (neutral, and +2) or a proton at each O, or a hydride beside each metal atom, relaxed, undid that and relaxed again, and kept any form that was over 0.04 eV lower with no O–O or metal–metal bond. A wider search can still find lower ones. A sputtered or ALD film isn't made so, and its structure may differ.", "known_errors": "At 34 sites r²SCAN's search was repeated with twice the effort and another seed. Of their 60 forms, 49 kept their energy within 0.05 eV. Seven came out lower, by up to 0.4 eV (about 30% of r²SCAN's gap), and four higher, by up to 0.75. Forms in five compositions were relaxed again in cells eight times as large, in r²SCAN at the lower cutoff and with no new search. Some bare vacancies then gave their electrons to the band, and fell by 0.4 to 1.5 eV (30% of r²SCAN's gap or more), so the small cell can hold forms that a film wouldn't. They were all three neutral ones whose filled level lay within 0.3 eV of the conduction edge, three of 13 from there to 0.7, and seven of nine at +1 within 0.6, but none of 13 deeper forms. With electrons kept at the defect, 39 levels moved by 0.05 eV (root mean square; 4% of that gap), and 81 formation energies by 0.06, but 20 others, in which more than five atoms move over 0.5 Å, by 0.18 (15%). At the same structures, 16 r²SCAN levels differed in VASP by 0.04 eV, and 40 formation energies by 0.07 (root mean squares; 3 and 5% of the gap). From each method's conduction edge, 29 levels lay on average 0.57 eV higher in r²SCAN than in the RPA with G₀W₀'s edge, and 0.40 higher in HSE06 (19 and 14% of G₀W₀'s gap). DD-PBE0's and HISS's differed from the RPA's by 2 and 5% of it (root mean squares), though their gaps are 17% wider.", "lab_check": "We found no measured energy of H₂ in such a film, so that is unchecked. In crystalline ZnO, r²SCAN's harmonic H–H stretch was 1.4% under the one that measured lines imply.", "cell": {"atoms": "In32 Ga16 Zn24 O96", "side_Å": 12.93, "film's_density_g/cm³": 6.04}, "site": "cell 2, site 95, an O that was chosen beside its cell's widest void", "cell's_gap_eV": {"r²SCAN": 1.25, "HSE06": 2.36, "DD-PBE0": 3.23, "HISS": 3.31, "HSE06, relaxed": 2.39}, "charges": [{"charge": "0", "starting_structures": "33, of which 4 went to another place or bonding", "hydrogen_is": "H₂", "hydrogen": [{"nearest_O_Å": 2.211, "other_H_Å": 0.751, "Bader_charge_e": -0.04}, {"nearest_O_Å": 2.299, "other_H_Å": 0.751, "Bader_charge_e": 0.02}], "from_the_chosen_site_Å": 2.38, "film's_change": {"furthest_move": "O by 0.11 Å"}, "atoms_within_3.5_Å_xyz": "H -0.34 0.08 0.13; H 0.34 -0.08 -0.13; O -1.88 1.49 -0.61; O 1.36 -2.04 -0.77; O -0.28 1.04 2.42; In -1.03 0.76 -2.33; In -0.76 -2.39 -0.89; O 2.50 0.68 0.64; O -1.18 -2.12 1.13; O 1.08 1.23 -2.14; In -0.21 -1.06 2.59; Zn -0.69 2.80 0.06; O -0.70 -1.24 -2.65; In 2.87 -1.37 0.54; In 1.77 1.78 2.26; O 1.74 -1.87 2.33", "H's_wavenumbers_cm⁻¹": [4240, 706, 588, 546, 459, 417], "formation_energy_eV": {"r²SCAN": 0.28, "HSE06": 0.39, "DD-PBE0": 0.37, "HISS": 0.31, "HSE06, relaxed": 0.39}, "to_add_for_a_free_energy_eV": {"for its H, against 0.05 bar of H₂": {"100 °C": 0.65, "250 °C": 0.87, "400 °C": 1.09}}}], "note_on_the_runs": "A run of rough relaxations has up to four, with the time of all and the steps of the longest.", "run_times": ["rough r²SCAN relaxations of a search, in our DFT code, 11 runs (168 to 170 atoms): 41 to 391 s each on 8 vCPUs (AMD EPYC, Intel Xeon).", "relaxations with a learned potential, and not DFT (170 atoms): 6 s on one shared H100.", "r²SCAN relaxation and single point, in our DFT code, 2 runs (168 to 170 atoms): 190 to 204 s each on 8 vCPUs (AMD EPYC).", "single points in HSE06, DD-PBE0, HISS, with the search for lower states, in our DFT code, 2 runs (168 to 170 atoms): 38 to 40 s each on one H200.", "HSE06 relaxation and single point, in our DFT code, 2 runs (168 to 170 atoms): 23 to 31 s each on one H200.", "r²SCAN force constants by finite differences, in our DFT code (170 atoms): 443 s on 8 vCPUs (AMD EPYC).", "the molecule H₂ in each method, in our DFT code (2 atoms): 179 s on 8 vCPUs (AMD EPYC).", "single points in r²SCAN, HSE06, DD-PBE0, HISS, with the search for lower states, in our DFT code (168 atoms): 125 s on one H200.", "single points in HSE06, with the search for lower states, in our DFT code (168 atoms): 36 s on one H200."]}